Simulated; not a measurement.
{"property": "adsorption energy", "adsorbate": "SiF2", "adsorbate_name": "silicon difluoride", "adsorbate_formula": "F2Si", "surface": "bare Mo(110)", "series": ["Adsorption of SiF2 on the close-packed faces of bare metals, changing the metal", "Adsorption of SiF2 on the metals, nitrides and oxides that meet in selective deposition, changing the surface"], "definition": "The energy of the slab with one adsorbate, less those of the relaxed clean slab and the free adsorbate, so that a negative one means binding. It has no zero-point, thermal or spin–orbit term.", "method": "Plane-wave PAW DFT, with a dipole correction and Gaussian smearing of 0.2 eV, extrapolated to none. r²SCAN+rVV10 relaxed the slabs at a cutoff of 570 eV with a Γ-centred 3×3 mesh. rev-vdW-DF2 and vdW-DF2 each relaxed the lowest structure and its references again, with no search of its own (so a looser form may be lower in it) and with the slab scaled to its own lattice, at 510 eV (570 for vdW-DF2). The free adsorbate is in a box, at Γ with 0.01 eV of smearing. The DFT code's cutoffs are the middle of a smooth edge, and its single points have its search for lower electronic states. The slab's runs have no spin.", "slab": "The slab was cut from the bulk crystal, with 4 atomic layers. The lowest 2 are held at the bulk's places. Its cell has 64 Mo, and one adsorbate on one side, which is 0.89 per nm².", "search": "The learned potential PET-MAD with D3 and another learned potential proposed poses from 208 starts and 24 further moves. DFT took a few steps in 10 trials, and went on to relax 4. The search was for the whole molecule, and didn't look for its reactions, whose products may lie much lower. Starts were put in contact, so a barrier may lie between the gas and a structure here.", "known_errors": "Against 21 measured energies of atoms, CH₃, CO and NO on late transition metals, most at a higher coverage than ours, r²SCAN+rVV10 failed our check. It missed them by 0.55 eV on average (23% of their mean), always binding too strongly, and changes between like cases by 0.14 eV (38%). The other methods' errors in the energies were 20% in rev-vdW-DF2, 8% in vdW-DF2 and 8% in RPBE. For CO and NO alone r²SCAN+rVV10's error was 51%, and it put CO on another site on 4 of 5 metals where it is measured on top. None of those adsorbates had F or Si. Against the RPA on its own structures, on Cu, Ru, Mo and TiN, r²SCAN+rVV10 bound molecules more strongly by 0.42 eV on average (44%, in 38 cases), and atoms and radicals by 0.45 eV (12%, in 17). rev-vdW-DF2 did so by 21% and 13%. In 70 random cases, two searches that were at least as thorough as this one differed by over 0.05 eV in five (by up to 1.2 eV, or about 50%), and in a sixth only one of them found a minimum with the molecule whole. So a lower structure is missed in a few per cent or more. In 25 cases, 1.3 to 2 times the area moved the energy by 0.02 eV on average (1%), and 0.19 at most. On ten metallic faces two more held layers moved CO's and O's energies by 0.06 eV on average (2%), and by 0.13 at most.", "adsorption_energy_eV": {"r²SCAN+rVV10": -2.89, "rev-vdW-DF2": -2.41, "vdW-DF2": -1.68}, "agreement": "The 3 functionals agree on the sign. They span 1.21 eV, or 42% of r²SCAN+rVV10's value.", "in_r²SCAN+rVV10": {"geometry": {"about": "A bond here is a distance within 0.4 Å of the sum of two covalent radii, or 0.3 Å with H.", "binding": "Its Si is bonded to 3 Mo of the surface; 1 of its F is bonded to 1 Mo of the surface.", "bonds_to_the_surface": {"adsorbate Si (which had bonds to 2 F) to surface Mo": {"ang": [2.45, 2.63, 2.74], "bond_index_ICOBI": [0.67, 0.48, 0.24]}, "adsorbate F (which had bonds to 1 Si) to surface Mo": {"ang": [2.4], "bond_index_ICOBI": [0.13]}}, "height_of_its_lowest_Si_over_the_outermost_Mo_ang": 2.0, "its_most_changed_bonds_free_and_adsorbed_ang": {"Si–F": [[1.599, 1.676], [1.599, 1.593]]}, "angles_free_and_adsorbed_deg": {"at its bonded Si": [[100.6], [97.9]]}, "largest_move_in_the_slab_but_for_H_ang": {"Mo": 0.06}, "shortest_distance_to_its_periodic_images_ang": 8.96}, "parts_of_the_energy_eV": {"straining_the_slab": 0.07, "straining_the_adsorbate": 0.08, "joining_the_two_in_those_shapes": -3.04}, "rVV10's_term_within_the_whole_eV": -0.25, "bader_charges_e": {"net_on_the_adsorbate's_atoms": -0.49, "at_its_closest_bonds_before_and_after": {"adsorbate Si (which had bonds to 2 F)": [1.75, 1.27], "adsorbate F (which had bonds to 1 Si)": [-0.88, -0.89], "surface Mo": [-0.07, -0.01]}}, "dipole_of_the_free_adsorbate_debye": 0.97, "work_function_clean_and_covered_eV": [4.74, 5.08], "d_band_centre_of_the_clean_site_from_the_fermi_level_eV": {"Mo": -0.22}, "vibrations": {"about": "Harmonic and unscaled. The slab is fixed but for atoms bonded to the adsorbate (unless 6.5 or more times as heavy as their partner), so some modes are partly the slab's. The zero-point change is with all of it fixed. The adsorbed list has only modes with over 12% of their kinetic energy on the adsorbate. Modes against the surface are rough, and those under 100 cm⁻¹ aren't listed.", "free_per_cm": [864, 845, 340], "adsorbed_per_cm": [882, 673, 379, 261, 216, 191, 167, 157, 152, 137, 130, 121], "change_of_zero_point_energy_on_adsorption_eV": 0.04}, "other_relaxed_structures": [{"binding": "Its Si is bonded to 4 Mo of the surface; 1 of its F is bonded to 1 Mo of the surface.", "closest_bonds": ["adsorbate Si (which had bonds to 2 F) to surface Mo, 2.51 Å", "adsorbate Si (which had bonds to 2 F) to surface Mo, 2.51 Å"], "energy_from_the_same_zero_eV": -2.88}], "structure": {"about": "In Å, from the slab's nearest atom, with z along the outward normal.", "cell_ang": [[10.891, 0.0, 0.0], [-3.63, 10.268, 0.0], [0.0, 0.0, 24.0]], "adsorbate": ["Si -0.68 -1.77 1.97", "F -0.46 -0.16 2.35", "F -0.58 -2.36 3.45"], "nearest_atoms_of_the_slab": ["Mo 0.00 0.00 0.00", "Mo -1.88 -2.57 -0.01", "Mo 0.88 -2.57 0.02", "Mo -2.77 -0.03 -0.01", "Mo -0.95 2.58 -0.04", "Mo -0.92 -5.14 -0.03", "Mo 2.71 -0.02 -0.04", "Mo -0.92 -1.29 -2.17", "Mo 1.79 2.57 -0.04", "Mo -4.58 -2.57 -0.02"]}}, "as_the_other_functionals_relaxed_it": {"rev-vdW-DF2": {"lattice_longer_by_percent": 0.1, "bond_from_its_Si_to_Mo_ang": 2.46}, "vdW-DF2": {"lattice_longer_by_percent": 2.7, "binding": "Its Si is bonded to 3 Mo of the surface, in a hollow with no atom of the next layer beneath it.", "bond_from_its_Si_to_Mo_ang": 2.5}}, "orbital_levels_from_the_vacuum_eV": {"about": "An empty level within 1.2 eV of the vacuum is left out.", "r²SCAN+rVV10": {"free_adsorbate": {"highest_filled": -7.35, "lowest_empty": -2.88}}}, "runs_below": "They are those on the slab with its adsorbate, and any that ran out of memory. The references' had like inputs, and are left out with their warnings. The first steps were stopped after six on purpose, which the DFT code can call a failure.", "run_times": ["relaxations with a learned potential, and not DFT (67 atoms): 20 s on one shared H100.", "search for poses with the learned potential PET-MAD-S 1.6.0 and D3 (67 atoms): 518 s on 16 vCPUs (Intel Xeon).", "r²SCAN+rVV10 first steps from several poses in the DFT code, 3 runs (67 atoms): 487 to 2,797 s each on 8 vCPUs (AMD EPYC, Intel Xeon).", "r²SCAN+rVV10 relaxation, 3 runs (67 atoms): 245 to 347 s each on 8 vCPUs (AMD EPYC).", "r²SCAN+rVV10 forces at displaced structures, for vibrations, in the DFT code (67 atoms): 3,932 s on 8 vCPUs (AMD EPYC).", "r²SCAN+rVV10 single point, 2 runs (67 atoms): 509 to 651 s each on 8 vCPUs (AMD EPYC, Intel Xeon).", "rev-vdW-DF2 relaxation (67 atoms): 493 s on 8 vCPUs (Intel Xeon).", "rev-vdW-DF2 single point (67 atoms): 81 s on 8 vCPUs (AMD EPYC).", "vdW-DF2 relaxation (67 atoms): 1,360 s on 8 vCPUs (Intel Xeon).", "vdW-DF2 single point (67 atoms): 125 s on 8 vCPUs (AMD EPYC)."]}